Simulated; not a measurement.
{"formula": "MnTe", "space_group": "Fm-3m", "property": "magnetic ground state among collinear orders", "method": {"name": "r²SCAN+rVV10", "program": "dft", "known_error": "On insulators without a U in our tests, it told rightly whether a magnet has a net moment or is an antiferromagnet in 124 of 135, missed measured ordered moments by 0.4 μB on average, and gave an order to 9 of 22 that really have none. Its competing phases and elements may have used one too. Put on one zero, their energies agreed within 0.13 meV per atom in nine of ten, but about one magnetic run in fifty ended in another state."}, "notes": ["The moments are spins alone, and a site's is that within a sphere whose radius is about 0.4 of its atom's shortest bond.", "The values with spin–orbit coupling rest on a further run, with no atom moved and the spins started along c. All the others leave it out.", "A real form can lie above another if it is made at high pressure or temperature. DFT can also misrank two forms, as r²SCAN puts rutile above anatase, and hcp Co above bcc.", "Without a U, the gap in r²SCAN+rVV10 of a compound with moments on an open d shell can be several times too narrow.", "With spin–orbit coupling a gap in r²SCAN+rVV10 is usually too narrow, so it needn't be nearer the real one than the gap without."], "caution": "Some of these results are doubtful; see the notes after them.", "values": {"magnetic_order": "antiferromagnetic", "kind_of_order_is_decided_in_this_method": true, "net_moment_μB_per_formula_unit": 0.0, "site_moments_μB": {"Mn": [4.38, -4.38]}, "with_spin_orbit": {"sizes_of_spin_moments_μB": {"Mn": 4.38}}, "without_it_on_the_same_k_points": {"sizes_of_spin_moments_μB": {"Mn": 4.38}}, "list_of_orders": [{"order": "the ground state's order (spins opposed in half of the Mn–Mn pairs at 4.13 Å and all at 5.84 Å)", "energy_meV_per_magnetic_atom": -79}, {"order": "spins opposed in 2/3 of the Mn–Mn pairs at 4.13 Å and 1/3 at 5.84 Å", "energy_meV_per_magnetic_atom": -47}, {"order": "spins opposed in 2/3 of the Mn–Mn pairs at 4.13 Å and none at 5.84 Å", "energy_meV_per_magnetic_atom": -21}, {"order": "parallel spins", "energy_meV_per_magnetic_atom": 0}]}, "structure": {"cell": {"a": 5.793}, "sites": [["Mn", "4a", 0, 0, 0], ["Te", "4b", 0.5, 0.5, 0.5]], "relaxed_in": "r²SCAN+rVV10", "starting_structure": "a calculated one from the Materials Project"}, "ground_state": {"method": "r²SCAN+rVV10", "program": "dft", "energy_above_hull_meV_per_atom": 57}, "notes_on_the_results": {"notes": ["By their coarse meshes of k-points, the list's energies can be several meV off.", "The crystal lies 57 meV per atom above another structure of this formula, one from our own calculations in space group P4/nmm.", "Another structure of this formula, a measured one (COD 1537607) in space group P6_3/mmc, lies 45 meV per atom below the crystal.", "Spins are opposed in half of the Mn–Mn pairs at 4.10 Å and in all at 5.79 Å. The spins form alternating (111) layers, 3.3 Å apart. The pairs that Te bridges at over 140° are Mn–Te–Mn at 5.79 Å (180°), all opposed.", "This is the lowest state found from four collinear starts. The list's distances and energies, per Mn, are from rougher runs with fewer k-points, on the structure relaxed from parallel spins. With the two compared states relaxed and with the full k-points, this state lies 85 meV per Mn below parallel spins. In the list, the states at −47, −21 and 0 are metals."]}}